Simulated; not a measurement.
{"formula": "Li2BaTcCl8", "space_group": "P-1", "property": "magnetic ground state among collinear orders", "method": {"name": "r²SCAN+rVV10", "program": "dft", "known_error": "On insulators without a U in our tests, it told rightly whether a magnet has a net moment or is an antiferromagnet in 124 of 135, missed measured ordered moments by 0.4 μB on average, and gave an order to 9 of 22 that really have none. Its competing phases and elements may have used any of our builds. Put on one zero, their energies agreed within 0.13 meV per atom in nine of ten, but about one magnetic run in fifty ended in another state."}, "notes": ["The moments are spins alone, and a site's is that within a sphere whose radius is about 0.4 of its atom's shortest bond. That holds only a third to three quarters of a 4d or 5d ion's spin.", "A label such as Cl2 counts that element's sites, in the structure's order.", "Without a U, the gap in r²SCAN+rVV10 of a compound with moments on an open d shell can be several times too narrow."], "caution": "Some of these results are doubtful; see the notes after them.", "structure": {"cell": {"a": 5.962, "b": 6.527, "c": 8.636, "alpha": 116.74, "beta": 92.83, "gamma": 95.13}, "sites": [["Li", "2i", 0.4822, 0.6735, 0.1942], ["Ba", "1a", 0, 0, 0], ["Tc", "1b", 0, 0, 0.5], ["Cl", "2i", 0.073, 0.7105, 0.2191], ["Cl", "2i", 0.1702, 0.8013, 0.6336], ["Cl", "2i", 0.3414, 0.2225, 0.5232], ["Cl", "2i", 0.4766, 0.2746, 0.0538]], "relaxed_in": "r²SCAN+rVV10", "starting_structure": "a calculated one from the Alexandria database"}, "values": {"magnetic_order": "antiferromagnetic", "kind_of_order_is_decided_in_this_method": true, "net_moment_μB_per_formula_unit": 0.0, "site_moments_μB": {"Tc": [2.02, -2.02], "Cl2": [0.06, -0.06], "Cl3": [0.06, -0.06]}, "list_of_orders": [{"order": "the ground state's order (spins opposed in all of the Tc–Tc pairs at 5.96 Å, all at 6.53 Å and none at 8.15 Å)", "energy_meV_per_magnetic_atom": -6.8}, {"order": "spins opposed in all of the Tc–Tc pairs at 5.96 Å, all at 6.53 Å and all at 8.15 Å", "energy_meV_per_magnetic_atom": -6.1}, {"order": "spins opposed in all of the Tc–Tc pairs at 5.96 Å, none at 6.53 Å and all at 8.15 Å", "energy_meV_per_magnetic_atom": -4.3}, {"order": "spins opposed in all of the Tc–Tc pairs at 5.96 Å, none at 6.53 Å and none at 8.15 Å", "energy_meV_per_magnetic_atom": -3.8}, {"order": "parallel spins", "energy_meV_per_magnetic_atom": 0}]}, "ground_state": {"method": "r²SCAN+rVV10", "program": "dft", "energy_above_hull_meV_per_atom": 72}, "notes_on_the_results": {"notes": ["By their coarse meshes of k-points, the list's energies can be several meV off.", "Spins are opposed in all of the Tc–Tc pairs at 5.96 Å and in all at 6.53 Å. The spins form alternating (1 −1 1) layers, 4.4 Å apart.", "This is the lowest state found from 13 collinear starts. The list's distances and energies, per Tc, are from rougher runs with fewer k-points, on the structure relaxed from parallel spins. With the full k-points, and relaxed only where that promised a gain, this state lies 6.8 meV per Tc below parallel spins. Relaxing this order promised next to no gain, so its structure is the one to which the parallel start relaxed. The list leaves out further states, from −3.1 up."]}}